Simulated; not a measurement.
{"property": "adsorption energy", "adsorbate": "phenol", "adsorbate_name": "phenol", "adsorbate_formula": "C6H6O", "surface": "amorphous SiO₂ with 4.1 OH per nm²", "series": ["Adsorption of water and the alcohols, ROH, on amorphous SiO₂ with 4.1 OH per nm², changing the group R", "Adsorption of substituted benzenes on amorphous SiO₂ with 4.1 OH per nm², changing the substituent", "Adsorption of phenol on hydroxylated SiO₂, changing its form and face", "Adsorption of phenol on the metals, nitrides and oxides that meet in selective deposition, changing the surface"], "definition": "The energy of the slab with one adsorbate, less those of the relaxed clean slab and the free adsorbate, so that a negative one means binding. It has no zero-point, thermal or spin–orbit term.", "method": "Plane-wave PAW DFT, with a dipole correction and Gaussian smearing of 0.01 eV, extrapolated to none. r²SCAN+rVV10 relaxed the slabs at a cutoff of 570 eV with the Γ point. rev-vdW-DF2, RPBE-D3, HSE06-D3 and ωB97M-V are self-consistent single points on those structures, at 510 eV (570 for ωB97M-V). D3 is the dftd3 library's, with zero damping for RPBE and Becke–Johnson damping for HSE06. The free adsorbate is in a box, at Γ, relaxed from a conformer that the learned potential OrbMol chose. The DFT code's cutoffs are the middle of a smooth edge, and its single points have its search for lower electronic states. The slab's runs have no spin, and that with the adsorbate was tested for a magnetic state.", "slab": "The slab was cut from a glass that the learned potential PET-MAD-S 1.6 quenched from the melt, and that r²SCAN+rVV10 relaxed to zero stress. Its lower part is held, and the cut bonds there are capped with H or OH. That potential chose which silanols to condense, and annealed the top, and r²SCAN+rVV10 then chose among several forms. Its cell has 60 O, 29 Si and 12 H, and one adsorbate on one side, which is 0.69 per nm².", "search": "The learned potential PET-MAD with D3 and another learned potential proposed poses from 240 starts and 52 further moves. DFT took a few steps in 10 trials, and went on to relax 4. The search was for the whole molecule, and didn't look for its reactions, whose products may lie much lower. Starts were put in contact, so a barrier may lie between the gas and a structure here.", "known_errors": "Against 14 measured energies of small molecules on hydroxylated silica, r²SCAN+rVV10 failed our check. It missed them by 0.51 eV on average (95% of their mean), mostly binding too strongly, and changes between like cases by 0.30 eV (326%). The other methods' errors in the energies were 83% in rev-vdW-DF2, 78% in RPBE-D3, 101% in HSE06-D3 and 93% in ωB97M-V. All but one of those cases set a powder against the best site of a small patch of glass, which has deep hollows and strained Si. They leave out additions across a Si–O bond, by a rule made after the first results. On quartz, the one crystal, r²SCAN+rVV10's error was 5%. In 76 adsorptions of molecules on silicon and, less often, its oxide and nitride, mostly weak ones, the mean differences from our values corrected to CCSD(T) were 8% (0.05 eV) for r²SCAN+rVV10, 10% for rev-vdW-DF2, 12% for ωB97M-V, 15% for RPBE-D3 and 17% for HSE06-D3. In 70 random cases, two searches that were at least as thorough as this one differed by over 0.05 eV in five (by up to 1.2 eV, or about 50%), and in a sixth only one of them found a minimum with the molecule whole. So a lower structure is missed in a few per cent or more. In 25 cases, 1.3 to 2 times the area moved the energy by 0.02 eV on average (1%), and 0.19 at most. In 27 cases on nine crystalline faces, a slab half as thick again moved it by 0.01 eV on average (1%) and 0.08 at most, but on rutile TiO₂(110) the thickness moved it by up to 0.3 eV (12%). ", "notes": ["This is one patch of 1.5 nm² of one glass, whose sites differ from each other and from other patches'. It has strained small rings, and hollows about 5 Å deep.", "The energies here count from a higher, metastable form."], "adsorption_energy_eV": {"r²SCAN+rVV10": -1.12, "rev-vdW-DF2": -1.05, "RPBE-D3": -1.02, "HSE06-D3": -1.21, "ωB97M-V": -1.15}, "agreement": "The 5 functionals agree on the sign. They span 0.19 eV, or 17% of r²SCAN+rVV10's value.", "log10_of_the_desorption_rate_per_s": {"about": "Only an estimate, which takes the binding energy for the barrier. Its prefactor of 1e16 per second is assumed, and could be off by two or three powers of ten. Each 0.1 eV of error in the energy is about another, and r²SCAN+rVV10 mostly binds too strongly, so the true rate is probably higher, and may lie outside the range. A reaction may come first.", "150 °C": {"r²SCAN+rVV10": 3, "range_over_the_functionals": [2, 4]}, "300 °C": {"r²SCAN+rVV10": 6, "range_over_the_functionals": [5, 7]}}, "in_r²SCAN+rVV10": {"geometry": {"about": "A bond here is a distance within 0.4 Å of the sum of two covalent radii, or 0.3 Å with H.", "binding": "No atom of it is within bonding distance of the surface. It donates 1 hydrogen bond and accepts 1 hydrogen bond.", "hydrogen_bonds_ang": [{"surface O–H···O": 1.65}, {"adsorbate O–H···O": 1.88}], "height_of_its_lowest_C_over_the_outermost_O_ang": -1.56, "its_most_changed_bonds_free_and_adsorbed_ang": {"O–H": [[0.962, 0.976]], "C–O": [[1.364, 1.377]]}, "largest_move_in_the_slab_but_for_H_ang": {"O": 0.1}, "shortest_distance_to_its_periodic_images_ang": 7.49}, "parts_of_the_energy_eV": {"straining_the_slab": 0.09, "straining_the_adsorbate": 0.02, "joining_the_two_in_those_shapes": -1.23}, "rVV10's_term_within_the_whole_eV": -0.46, "bader_charges_e": {"net_on_the_adsorbate's_atoms": 0.04, "at_its_closest_bonds_before_and_after": {"surface H (which had bonds to 1 O)": [0.62, 0.67], "adsorbate O (which had bonds to 1 C and 1 H)": [-1.15, -1.21], "adsorbate H (which had bonds to 1 O)": [0.58, 0.63], "surface O (which had bonds to 1 H and 1 Si)": [-1.44, -1.43]}}, "dipole_of_the_free_adsorbate_debye": 1.26, "shift_of_the_vacuum_level_on_adsorption_eV": 0.12, "other_relaxed_structures": [{"binding": "No atom of it is within bonding distance of the surface. It donates 1 hydrogen bond and accepts 1 hydrogen bond.", "energy_from_the_same_zero_eV": -0.99}, {"binding": "No atom of it is within bonding distance of the surface. It accepts 1 hydrogen bond.", "energy_from_the_same_zero_eV": -0.96}, {"binding": "No atom of it is within bonding distance of the surface. It donates 1 hydrogen bond.", "energy_from_the_same_zero_eV": -0.91}], "structure": {"about": "In Å, from the slab's nearest atom, with z along the outward normal.", "cell_ang": [[12.048, 0.0, 0.0], [-0.184, 12.041, 0.0], [0.0, 0.0, 32.0]], "adsorbate": ["O 0.99 -1.28 0.34", "C 2.25 -1.04 -0.18", "C 2.78 0.23 0.01", "C 4.02 0.54 -0.53", "C 4.73 -0.42 -1.26", "C 4.19 -1.69 -1.42", "C 2.95 -2.01 -0.87", "H 0.66 -2.15 0.05", "H 2.23 0.97 0.59", "H 4.44 1.53 -0.39", "H 5.69 -0.17 -1.69", "H 4.73 -2.44 -1.97", "H 2.53 -3.00 -1.00"], "nearest_atoms_of_the_slab": ["H 0.00 0.00 0.00", "O -0.36 -3.68 -0.34", "H -0.45 -4.25 0.42", "O 6.63 -3.93 -1.08", "O 7.49 -1.90 -2.53", "O -0.66 0.71 -0.17", "O 3.30 -5.04 -2.79", "O 2.27 -2.73 -3.87", "H 7.91 -0.93 0.02", "O 0.50 3.12 -0.62", "O 2.32 2.56 -2.36", "Si 7.77 -2.79 -1.16", "Si -1.37 -3.93 -1.61", "O 7.69 -1.88 0.14", "O -0.94 -2.79 -2.67", "Si 2.35 -4.36 -3.93", "O 8.28 1.40 -2.89", "O 7.45 2.76 -0.70", "O 8.70 0.48 -0.43", "O 2.04 -0.06 -3.44", "Si -0.51 1.95 -1.19", "Si 6.50 -5.41 -1.68", "Si 8.59 1.83 -1.33", "O 6.40 -5.34 -3.33", "O 5.10 -5.99 -1.12", "H 7.37 3.70 -0.93", "O 0.87 -4.91 -3.68", "Si 1.51 3.81 -1.68"]}}, "orbital_levels_from_the_vacuum_eV": {"about": "A thin slab's edges differ from a thick crystal's, and may be those of either face. An empty level within 1.2 eV of the vacuum is left out.", "r²SCAN+rVV10": {"clean_slab_over_the_whole_zone": {"highest_filled": -8.15, "lowest_empty": -1.94}, "free_adsorbate": {"highest_filled": -5.7}, "with_the_adsorbate_on_the_mesh": {"highest_filled": -6.18, "lowest_empty": -2.03, "shares_of_those_on_the_adsorbate": [0.97, 0.05]}}, "HSE06": {"clean_slab_over_the_whole_zone": {"highest_filled": -9.09, "lowest_empty": -1.75}, "free_adsorbate": {"highest_filled": -6.21}, "with_the_adsorbate_on_the_mesh": {"highest_filled": -6.63, "lowest_empty": -1.81, "shares_of_those_on_the_adsorbate": [0.97, 0.04]}}}, "runs_below": "They are those on the slab with its adsorbate, and any that ran out of memory. The references' had like inputs, and are left out with their warnings. The first steps were stopped after six on purpose, which the DFT code can call a failure.", "run_times": ["relaxations with a learned potential, and not DFT (114 atoms): 64 s on one shared H100.", "search for poses with the learned potential PET-MAD-S 1.6.0 and D3 (114 atoms): 1,277 s on 16 vCPUs (Intel Xeon).", "r²SCAN+rVV10 first steps from several poses in the DFT code, 3 runs (114 atoms): 121 to 470 s each on 8 vCPUs (AMD EPYC, Intel Xeon).", "r²SCAN+rVV10 relaxation, 4 runs (114 atoms): 26 to 233 s each on 8 vCPUs (AMD EPYC).", "r²SCAN+rVV10 single point, 4 runs (114 atoms): 160 to 389 s each on 8 vCPUs (AMD EPYC, Intel Xeon).", "rev-vdW-DF2 and RPBE single points (114 atoms): 37 s on 8 vCPUs (AMD EPYC).", "HSE06 single point (114 atoms): 11 s on one H200.", "ωB97M-V single point (114 atoms): 18 s on one H200."]}